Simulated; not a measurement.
{"reaction": "CoCl2(NHMe2) → CoCl2 + HNMe2", "what": "Loss of NHMe2 from dichloro(dimethylamine)cobalt as a neutral molecule, in the gas", "ligands": {"NHMe2": "dimethylamine"}, "about": "Each species is calculated as one uncharged molecule in vacuum, in its lowest form found, whatever its form in a real solid, liquid or vapour. Molecules are chosen to fill series, and some have never been made.", "series": ["Loss of NHMe2 from MCl2(NHMe2) as a neutral molecule, in the gas", "Loss of L from CoCl2L as a neutral molecule, in the gas"], "method": {"program": "The DFT code, in Gaussian basis sets, with all electrons and scalar relativity (X2C).", "structures": "Shapes, conformers and spins were searched with the learned potential OrbMol-v2. The lowest few of each spin were then relaxed in PBE0-D3(BJ), which also gave the harmonic vibrations. That used x2c-TZVPPall on C and H, and the energies' basis on other atoms.", "energies": "Single points on those structures, each with a search for lower electronic states, in x2c-TZVPPall (quadruple zeta from K on) with added diffuse functions, and with no counterpoise correction. Open shells are unrestricted, and so is a singlet where that lowers it. Each species has the spin that is lowest in ωB97M-V, which is the main method. ωB97M(2) is a double hybrid. Its second-order term can fail badly for a partly filled d shell, above all in the first row.", "CCSD(T)": "On restricted Hartree–Fock orbitals, in x2c-TZVPPall, plus MP2's change on going to x2c-QZVPPall with added diffuse functions. Hf to Hg instead have cc-pwCVTZ-PP and cc-pwCVQZ-PP, with core potentials. The valence is correlated, with any shells just under it, and the rest is frozen. It isn't extrapolated to a complete basis.", "thermal_terms": "An ideal gas at 1 bar, of rigid rotors with PBE0-D3(BJ)'s unscaled harmonic vibrations. The entropy of modes under about 100 cm⁻¹ is damped by Grimme's formula. Only one conformer counts, so entropies and free energies of floppy molecules are rough. All the methods share these terms, and the spin–orbit shift.", "charges_and_bond_orders": "Intrinsic charges and spin populations come from the DFT code's own form of intrinsic atomic orbitals, and bond orders are Wiberg–Mayer indices in similar orbitals.", "spin_orbit_coupling": "Only degenerate radicals' first-order lowering is counted, from their PBE0 orbitals, or for a free atom from the DFT code's built-in PBE atom."}, "check_against_measurements": "On 25 measured binding enthalpies of neutral ligands (mostly CO on transition metals, and amines and ethers on group 13), ωB97M-V is off by a mean of 13 kJ/mol (12%), and misses the marks that were set beforehand. Its changes between like molecules are 52% off, and 23 of the 27 clear ones have the right sign. The other methods' mean errors are PBE0-D3(BJ) 14% (a miss), r²SCAN-D4 17% (a miss), ωB97M(2) 27% (a miss), CCSD(T) 9.9% on 18. CCSD(T)'s leaves out 2 cases with a free Cu atom or opposed spins, withheld by a rule made after this check showed that such values can be far off.", "check_of_the_search": "Of 139 random reactions that were searched again, with 2.5 times the effort and other random starts, 0 of 263 species and 2 of 32 saddles came out over 4 kJ/mol lower. The largest fall in a barrier was 41 kJ/mol (13%). The reaction enthalpies moved by a mean of 0.1 kJ/mol (0.04%). That leaves out 1 whose repeat hadn't ended.", "products_less_reactants": {"enthalpy_at_298_K_kJ_per_mol": {"ωB97M-V": 119.9, "PBE0-D3(BJ)": 122.7, "r²SCAN-D4": 123.8, "ωB97M(2)": 125.6, "CCSD(T)": 135.4}, "agreement": "The 5 values agree on its sign. They span 15 kJ/mol, or 13% of ωB97M-V's.", "its_parts_kJ_per_mol": {"ωB97M-V electronic energy": 132.8, "spin–orbit shift": -6.2, "PBE0-D3(BJ) zero-point energy": -8.2, "heating to 298 K": 1.5}, "PBE0-D3(BJ)_entropy_at_298_K_J_per_mol_K": 140, "ωB97M-V_Gibbs_energy_at_1_bar_kJ_per_mol": {"298 K": 78, "500 K": 49, "700 K": 19}, "D3(BJ)_dispersion's_part_of_PBE0's_value_kJ_per_mol": 13.5}, "the_broken_bond_in_PBE0-D3(BJ)": {"ligand": "NHMe2", "distances_Å": {"Co–N": 2.064}, "bond_order": 0.3, "relaxed_force_constant_N_per_m": 122, "ligand's_intrinsic_charge_e": 0.14, "ligand's_Bader_charge_e": 0.15, "electronic_energy_to_part_the_unrelaxed_fragments_kJ_per_mol": 154, "their_relaxation_afterwards_kJ_per_mol": {"the rest": -16, "the ligand": -3}}, "ceilings_on_the_rate": {"method": "A rough ceiling, as no path was searched: the equilibrium constant, times the rate at which the two products would rejoin if every collision of hard spheres 5 Å across did so, and at most kT/h. A barrier to rejoining, a change of spin or the need to line up makes the real rate lower, perhaps by powers of ten. It's the forward rate alone, in the high-pressure limit, so a small molecule at a reactor's pressure can be far slower, and a surface far faster. The rates aren't checked against measurements, and an error of 10 kJ/mol changes one 8-fold at 300 °C. The methods share their entropies, whose error can be tenfold too, and isn't in the spread.", "200 °C": {"log10_of_the_rate_per_s": {"ωB97M-V": 4.0, "PBE0-D3(BJ)": 3.7, "r²SCAN-D4": 3.6, "ωB97M(2)": 3.4, "CCSD(T)": 2.3}, "spread_across_methods_in_powers_of_ten": 1.7, "in_ωB97M-V": {"set_by": "the products' parting", "ΔH_kJ_per_mol": 119, "log10_of_the_prefactor_of_exp(−ΔH/RT)_per_s": 17.2}}, "300 °C": {"log10_of_the_rate_per_s": {"ωB97M-V": 6.3, "PBE0-D3(BJ)": 6.1, "r²SCAN-D4": 6.0, "ωB97M(2)": 5.8, "CCSD(T)": 4.9}, "spread_across_methods_in_powers_of_ten": 1.4, "in_ωB97M-V": {"set_by": "the products' parting", "ΔH_kJ_per_mol": 119, "log10_of_the_prefactor_of_exp(−ΔH/RT)_per_s": 17.2}}, "400 °C": {"log10_of_the_rate_per_s": {"ωB97M-V": 8.0, "PBE0-D3(BJ)": 7.8, "r²SCAN-D4": 7.7, "ωB97M(2)": 7.5, "CCSD(T)": 6.8}, "spread_across_methods_in_powers_of_ten": 1.2, "in_ωB97M-V": {"set_by": "the products' parting", "ΔH_kJ_per_mol": 118, "log10_of_the_prefactor_of_exp(−ΔH/RT)_per_s": 17.1}}}, "species": [{"species": "CoCl2(NHMe2)", "name": "dichloro(dimethylamine)cobalt", "formula": "C2H7Cl2CoN", "spin": "quartet", "⟨S²⟩_in_ωB97M-V": 3.759, "spins_tried": ["doublet", "quartet"], "electronic_energies_of_other_low_spins_over_this_one_kJ_per_mol": {"broken-symmetry doublet (a mixture of spins, with ⟨S²⟩ = 1.20 in ωB97M-V)": {"ωB97M-V": 70.8, "PBE0-D3(BJ)": 72.4, "r²SCAN-D4": 47.2, "ωB97M(2)": 50.4}}, "starts_relaxed": {"by the learned potential": 46, "by DFT, until clearly higher": 3}, "in_PBE0-D3(BJ)": {"bonds_to_the_centre": [{"ligand": "Cl", "count": 1, "distances_Å": {"Co–Cl": 2.156}, "bond_order": 0.54, "relaxed_force_constant_N_per_m": 197, "ligand's_intrinsic_charge_e": -0.67}, {"ligand": "Cl", "count": 1, "distances_Å": {"Co–Cl": 2.146}, "bond_order": 0.57, "relaxed_force_constant_N_per_m": 191, "ligand's_intrinsic_charge_e": -0.66}, {"ligand": "NHMe2", "count": 1, "distances_Å": {"Co–N": 2.064}, "bond_order": 0.3, "relaxed_force_constant_N_per_m": 122, "ligand's_intrinsic_charge_e": 0.14}], "angles_degrees": {"Cl–Co–Cl": [152], "Cl–Co–N": [103, 105]}, "centre's_charge_e": {"intrinsic": 1.17, "Bader": 1.16}, "centre's_intrinsic_spin_population": 2.7, "dipole_moment_D": 5.97, "highest_filled_level_eV": -7.53, "orbital_gap_eV": 5.02, "zero_point_energy_kJ_per_mol": 257.4, "entropy_at_298_K_J_per_mol_K": 418, "strongest_harmonic_infrared_bands_[cm⁻¹,km/mol]": [[449, 83], [933, 44], [998, 58], [1505, 44], [3041, 65]], "atoms_Å": "Co 0.000 0.000 0.000; Cl -0.199 0.497 -2.089; Cl -0.777 -0.762 1.849; C 2.143 1.990 0.259; N 1.942 0.548 0.432; C 2.908 -0.236 -0.345; H 1.455 2.535 0.906; H 1.930 2.252 -0.776; H 3.169 2.281 0.502; H 2.047 0.317 1.415; H 2.773 -1.296 -0.134; H 2.726 -0.065 -1.405; H 3.936 0.049 -0.104"}}, {"species": "CoCl2", "name": "cobalt dichloride", "formula": "Cl2Co", "spin": "quartet", "⟨S²⟩_in_ωB97M-V": 3.762, "spins_tried": ["doublet", "quartet"], "starts_relaxed": {"by the learned potential": 14, "by DFT, until clearly higher": 7}, "in_PBE0-D3(BJ)": {"bonds_to_the_centre": [{"ligand": "Cl", "count": 2, "distances_Å": {"Co–Cl": 2.078}, "bond_order": 0.7, "relaxed_force_constant_N_per_m": 259, "ligand's_intrinsic_charge_e": -0.57}], "angles_degrees": {"Cl–Co–Cl": [180]}, "centre's_charge_e": {"intrinsic": 1.14, "Bader": 1.13}, "centre's_intrinsic_spin_population": 2.72, "dipole_moment_D": 0.0, "highest_filled_level_eV": -8.91, "orbital_gap_eV": 5.1, "zero_point_energy_kJ_per_mol": 6.2, "entropy_at_298_K_J_per_mol_K": 286, "strongest_harmonic_infrared_bands_[cm⁻¹,km/mol]": [[517, 136]], "atoms_Å": "Co 0.000 0.000 0.000; Cl 1.914 -0.269 0.765; Cl -1.914 0.269 -0.765"}}, {"species": "HNMe2", "name": "dimethylamine", "formula": "C2H7N", "smiles": "CNC", "spin": "singlet"}], "run_times": ["search over shapes, conformers and spins, with the learned potential OrbMol-v2, 3 runs (3 to 13 atoms): 10 to 92 s each on 4 vCPUs (AMD EPYC).", "PBE0-D3(BJ) relaxations and vibrations, in the DFT code (13 atoms): 1,025 s on 8 vCPUs (AMD EPYC).", "single points in four functionals, with PBE0's charges and bond orders, in the DFT code, 2 runs (13 atoms): 208 to 381 s each on 8 vCPUs (AMD EPYC).", "PBE0-D3(BJ) relaxations and vibrations, in the DFT code, 2 runs (3 to 10 atoms): 17 to 777 s each on 4 vCPUs (AMD EPYC).", "single points in four functionals, with PBE0's charges and bond orders, in the DFT code, 2 runs (3 to 10 atoms): 28 to 56 s each on 4 vCPUs (AMD EPYC).", "CCSD(T) in a triple-zeta basis, and MP2 in a quadruple-zeta one, in the DFT code, in which at least one calculation stopped for want of memory (13 atoms): 1,680 s on 16 vCPUs (AMD EPYC).", "CCSD(T) in a triple-zeta basis, and MP2 in a quadruple-zeta one, in the DFT code (13 atoms): 2,356 s on 32 vCPUs (AMD EPYC).", "CCSD(T) in a triple-zeta basis, and MP2 in a quadruple-zeta one, in the DFT code (3 atoms): 91 s on 4 vCPUs (AMD EPYC).", "CCSD(T) in a triple-zeta basis, and MP2 in a quadruple-zeta one, in the DFT code (10 atoms): 11 s on 8 vCPUs (AMD EPYC).", "PBE0-D3(BJ) single points of the two unrelaxed fragments, in the DFT code (3 atoms): 22 s on 4 vCPUs (AMD EPYC)."]}